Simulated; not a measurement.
{"material": "amorphous SiO₂/largely crystalline HfO₂ with an oxide layer of 75% Tb and 25% Sc", "family": "dipole layers between amorphous silica and largely crystalline hafnia", "design": {"dopant": "Sc", "codopant": "Tb", "share": 75}, "added_cations_1e14_per_cm2": {"Sc": 1.81, "Tb": 5.44}, "method": "Learned potentials made this structure. NEP89 quenched the two films, and PET-MAD relaxed them, and then, with every mass set to 25 u, melted the middle of the stack at 5000 K, held it at 3200 K for 4.5 ps, cooled it to 1400 K in 9 ps and then to 100 K, and relaxed it. r²SCAN in our DFT code at 500 eV (PAW, Γ point, dipole correction) then relaxed it for up to 12 steps, towards 0.12 eV/Å. Atoms tagged 0 stayed where the potentials put them, and those tagged 2 moved as one body. The undoped stacks' and crystalline oxides' values were calculated beforehand in our DFT code, with the same PAW files. A threshold shift is the vacuum step of a blank, which is the same stack with a layer of HfO₂, less this stack's. The learned potential is poor for open 4f shells, so it melted Y in place of Tb, and only the DFT relaxation tells the two apart. There Tb is trivalent, with its 4f electrons held in the core, so their levels are left out of the gap.", "check_against_measurements": "This method missed its check: for six elements, differences between mean shifts were 0.32 V off, where 0.25 was allowed and predicting no change gives 0.44. That supports a large change's direction, and not its size. The other quantities are unchecked. Measured with Sc alone, in other stacks: −0.05 V for a whole film of its oxide, with fixed charge taken out (Adachi et al., ECS Transactions 11(4), 157, 2007). No measured shift was compared for Tb.", "limits": "There is no silicon channel, gate metal or fixed charge, and the layer was put at the interface by hand. The potentials have no explicit long-range electrostatics. PET-MAD's energies favour large dipoles more than r²SCAN's do, so it probably exaggerates differences between layers. The slab's free faces can set its gap. The melt's height is fixed by an assumed volume for each oxide, which the added thickness mostly repeats.", "note": "This is one small glass. Its step scatters from glass to glass by 0.6 to 1.2 V, depending on the layer, so only the mean of many is a prediction. A state's shares are as our DFT code divides it among the atoms, and another division would give other shares.", "caution": "Some of these results are doubtful; see the notes after them.", "zero_of_the_shifts": "The blank only adds HfO₂ to HfO₂, which should shift nothing, yet its vacuum step lies 0.26 ± 0.05 V from that of the stack with no layer, for an unknown cause. So the zero of these shifts is unsure by about that much, and those from the blank were mostly more negative than the measured ones. This layer's mean shift is negative from the blank and positive from the stack with no layer, so the calculation doesn't show which way it moves a threshold.", "threshold_shift_of_all_cells_V": {"mean": -0.254, "standard_error": 0.078, "cells": 127, "mean_from_the_stack_with_no_layer": 0.014}, "r2SCAN": {"vacuum_step_hafnia_less_silica_eV": -1.965, "slab_gap_eV": 3.842, "highest_filled_state_shares": {"O": 0.94, "Si": 0.04, "Hf": 0.0, "Tb": 0.02, "Sc": 0.0}, "lowest_empty_state_shares": {"O": 0.4, "Si": 0.0, "Hf": 0.6, "Tb": 0.0, "Sc": 0.0}, "threshold_shift_V": 0.288, "largest_force_left_eV_per_angstrom": 0.128, "dopants": {"Sc": {"effective_coordination_number": 4.48, "oxygen_bond_angstrom": 2.041, "share_of_its_oxygens_on_Si": 0.6, "share_of_its_oxygens_on_Hf": 0.4}, "Tb": {"effective_coordination_number": 5.62, "oxygen_bond_angstrom": 2.298, "share_of_its_oxygens_on_Si": 0.43, "share_of_its_oxygens_on_Hf": 0.67}}, "Si_O_Si_bridges": 40, "oxygens_on_one_Si": 16, "O_O_bonds": 0}, "structure_from_the_learned_potentials": {"cell_angstrom": [10.5, 10.5, 29.0], "elements": "O O O O Si O O Si Si Si O O Si O O O O Si Si O O O O O Si Si O Si O O O O O Si Si Si O Si Si Si Si O O O O O O Si O O O O O O O O O O Si Si Si O O Si O O Si O O O Si O O O Hf O O Hf O O O Hf O O Hf O Hf Hf O O O O Hf Hf Hf O O O Hf Hf O O O O O O O Hf Hf Hf Hf O O Hf Hf O O O O Hf O O Hf Hf O Hf O Hf O O O Hf O O O O O O Hf O O O O O Tb O Sc Tb O O O O Sc O O Tb Tb Tb Tb O O O O O", "tags": "01001011111001110110111010011010100000000111001001101010000100000110111021211212122221222112111221122222221111111222111112112112121212122222121111111111111111111111", "positions_angstrom": [[6.782, 2.084, 7.412], [5.238, 10.227, 12.141], [2.41, 1.189, 8.209], [6.141, 0.869, 5.172], [8.73, 8.882, 14.145], [6.708, 7.78, 6.441], [4.311, 8.804, 14.217], [10.445, 1.973, 10.95], [10.334, 5.039, 9.743], [4.214, 8.988, 12.578], [3.363, 4.21, 12.591], [4.824, 8.987, 5.293], [7.979, 6.825, 6.859], [5.213, 2.38, 11.863], [4.722, 6.257, 9.599], [9.493, 8.207, 10.559], [10.348, 5.186, 8.094], [2.389, 0.488, 9.662], [8.469, 7.234, 9.822], [9.706, 1.882, 7.815], [1.348, 1.223, 10.619], [8.87, 1.069, 15.705], [8.879, 5.659, 10.088], [5.014, 4.557, 7.609], [5.164, 0.952, 11.076], [10.426, 5.354, 6.479], [1.465, 5.712, 6.027], [0.402, 4.606, 15.6], [2.024, 9.396, 9.349], [2.702, 5.34, 8.305], [10.466, 3.499, 10.33], [10.083, 3.88, 5.922], [10.166, 6.04, 15.88], [9.359, 0.531, 8.649], [7.016, 2.098, 5.799], [4.957, 0.007, 5.901], [5.346, 5.989, 5.351], [6.513, 0.741, 8.269], [1.21, 9.049, 7.933], [5.143, 7.518, 5.96], [9.977, 2.309, 6.268], [6.954, 7.288, 10.44], [10.298, 1.952, 12.543], [0.929, 5.847, 10.69], [9.336, 6.486, 5.983], [7.905, 10.429, 8.288], [4.03, 3.759, 10.044], [2.366, 6.455, 7.178], [0.948, 1.643, 5.933], [2.681, 9.232, 12.182], [6.219, 1.017, 9.84], [7.331, 5.355, 7.048], [7.113, 2.347, 14.532], [8.602, 1.874, 5.459], [5.693, 5.093, 11.654], [1.222, 7.476, 7.723], [6.362, 3.542, 5.399], [3.753, 7.246, 6.824], [2.174, 0.802, 6.613], [5.591, 6.584, 10.939], [5.979, 4.816, 6.329], [10.334, 9.829, 8.208], [5.356, 10.391, 7.498], [4.13, 4.898, 8.926], [1.809, 9.721, 6.585], [10.222, 9.1, 13.532], [4.594, 3.868, 11.604], [3.577, 0.885, 5.793], [9.364, 1.028, 10.187], [4.791, 7.606, 11.901], [7.388, 0.796, 14.939], [8.545, 7.534, 8.179], [7.621, 5.606, 22.001], [9.06, 4.11, 19.415], [2.369, 6.726, 22.298], [2.389, 6.922, 20.103], [0.598, 7.203, 18.08], [9.371, 1.474, 22.299], [4.156, 9.758, 17.324], [7.619, 8.133, 21.809], [9.874, 3.417, 16.069], [4.119, 4.142, 23.398], [4.111, 2.885, 21.815], [5.869, 8.098, 23.761], [2.369, 1.477, 22.299], [1.87, 4.648, 16.365], [5.871, 6.724, 22.293], [4.118, 9.391, 23.396], [2.372, 5.292, 23.828], [3.704, 4.464, 18.32], [7.725, 10.136, 13.865], [0.616, 8.132, 21.812], [7.572, 8.47, 19.639], [2.316, 0.459, 17.486], [4.252, 2.99, 19.668], [5.872, 5.29, 23.821], [0.617, 2.883, 21.817], [7.513, 9.832, 18.115], [5.84, 0.413, 18.013], [5.87, 1.475, 22.298], [9.37, 2.847, 23.769], [2.367, 8.099, 23.767], [5.869, 0.039, 23.824], [2.37, 0.041, 23.825], [4.119, 0.36, 22.005], [7.619, 2.882, 21.813], [7.911, 7.156, 18.177], [9.535, 5.79, 18.45], [7.578, 2.831, 19.761], [0.468, 2.845, 19.633], [4.081, 8.335, 19.709], [9.556, 9.366, 19.507], [9.079, 8.732, 15.823], [0.619, 9.388, 23.396], [7.62, 9.387, 23.394], [9.37, 0.037, 23.826], [5.654, 9.544, 19.611], [1.048, 9.773, 16.573], [8.021, 5.083, 17.023], [7.659, 3.218, 16.274], [2.378, 2.208, 20.133], [7.62, 0.358, 22.007], [2.332, 6.001, 17.975], [4.37, 8.174, 16.051], [9.369, 8.096, 23.764], [0.708, 8.329, 19.764], [4.138, 7.112, 18.134], [7.621, 4.141, 23.394], [4.122, 1.806, 17.968], [9.368, 5.29, 23.823], [2.294, 1.662, 15.837], [0.62, 4.139, 23.4], [0.88, 4.686, 18.806], [5.868, 2.85, 23.766], [5.814, 1.614, 20.07], [0.62, 0.356, 22.006], [0.622, 5.605, 22.007], [2.368, 2.849, 23.771], [9.372, 6.724, 22.294], [4.111, 8.135, 21.811], [9.32, 1.711, 20.211], [4.119, 5.608, 22.006], [1.332, 6.793, 13.329], [9.479, 6.854, 20.188], [0.841, 8.179, 11.652], [7.379, 2.041, 17.89], [7.969, 6.942, 15.898], [0.278, 1.83, 14.569], [6.232, 0.376, 15.998], [5.773, 3.939, 16.463], [5.905, 7.058, 20.126], [3.8, 0.685, 10.301], [1.574, 5.058, 12.502], [5.984, 7.059, 16.188], [8.054, 7.435, 13.98], [9.508, 10.402, 17.487], [3.707, 3.31, 16.287], [0.807, 7.902, 15.212], [5.931, 5.713, 18.105], [0.744, 4.06, 14.105], [0.65, 1.436, 18.191], [2.657, 7.163, 16.172], [6.023, 4.136, 19.65], [2.33, 9.516, 19.324]]}, "structure_after_r2SCAN": {"cell_angstrom": [10.5, 10.5, 29.0], "elements": "O O O O Si O O Si Si Si O O Si O O O O Si Si O O O O O Si Si O Si O O O O O Si Si Si O Si Si Si Si O O O O O O Si O O O O O O O O O O Si Si Si O O Si O O Si O O O Si O O O Hf O O Hf O O O Hf O O Hf O Hf Hf O O O O Hf Hf Hf O O O Hf Hf O O O O O O O Hf Hf Hf Hf O O Hf Hf O O O O Hf O O Hf Hf O Hf O Hf O O O Hf O O O O O O Hf O O O O O Tb O Sc Tb O O O O Sc O O Tb Tb Tb Tb O O O O O", "tags": "01001011111001110110111010011010100000000111001001101010000100000110111021211212122221222112111221122222221111111222111112112112121212122222121111111111111111111111", "positions_angstrom": [[6.782, 2.084, 7.412], [5.367, 10.22, 11.982], [2.41, 1.189, 8.209], [6.141, 0.869, 5.172], [9.153, 8.804, 13.673], [6.708, 7.78, 6.441], [4.25, 8.945, 13.98], [10.413, 1.977, 10.894], [10.368, 5.025, 9.719], [4.291, 9.026, 12.362], [3.791, 4.162, 12.898], [4.824, 8.987, 5.293], [7.979, 6.825, 6.859], [5.375, 2.399, 11.835], [4.779, 6.26, 9.556], [9.585, 8.253, 10.48], [10.348, 5.186, 8.094], [2.416, 0.508, 9.675], [8.547, 7.258, 9.808], [9.706, 1.882, 7.815], [1.33, 1.21, 10.614], [9.086, 0.917, 15.161], [8.951, 5.691, 10.124], [5.014, 4.557, 7.609], [5.226, 1.0, 11.019], [10.426, 5.354, 6.479], [1.465, 5.712, 6.027], [0.738, 4.421, 15.085], [2.066, 9.408, 9.317], [2.702, 5.34, 8.305], [10.491, 3.484, 10.262], [10.083, 3.88, 5.922], [10.508, 5.85, 15.426], [9.359, 0.531, 8.649], [7.016, 2.098, 5.799], [4.957, 0.007, 5.901], [5.346, 5.989, 5.351], [6.513, 0.741, 8.269], [1.21, 9.049, 7.933], [5.143, 7.518, 5.96], [9.977, 2.309, 6.268], [7.028, 7.348, 10.393], [10.161, 1.934, 12.452], [1.055, 5.817, 10.542], [9.336, 6.486, 5.983], [7.905, 10.429, 8.288], [3.962, 3.914, 10.215], [2.366, 6.455, 7.178], [0.948, 1.643, 5.933], [2.83, 9.312, 11.819], [6.26, 1.093, 9.804], [7.331, 5.355, 7.048], [7.236, 2.077, 14.0], [8.602, 1.874, 5.459], [5.892, 5.121, 11.576], [1.222, 7.476, 7.723], [6.362, 3.542, 5.399], [3.753, 7.246, 6.824], [2.174, 0.802, 6.613], [5.697, 6.602, 10.857], [5.979, 4.816, 6.329], [10.334, 9.829, 8.208], [5.356, 10.391, 7.498], [4.13, 4.898, 8.926], [1.809, 9.721, 6.585], [10.665, 9.194, 13.209], [4.816, 3.9, 11.66], [3.577, 0.885, 5.793], [9.329, 1.026, 10.168], [4.87, 7.578, 11.842], [7.618, 0.554, 14.403], [8.545, 7.534, 8.179], [8.024, 5.483, 21.332], [9.453, 3.984, 18.715], [2.772, 6.602, 21.629], [2.78, 6.824, 19.446], [0.996, 7.126, 17.396], [9.774, 1.35, 21.63], [4.494, 9.578, 17.01], [8.022, 8.009, 21.14], [10.222, 3.221, 15.552], [4.522, 4.018, 22.729], [4.514, 2.762, 21.146], [6.273, 7.975, 23.092], [2.772, 1.353, 21.63], [2.217, 4.477, 15.803], [6.275, 6.601, 21.624], [4.522, 9.268, 22.727], [2.775, 5.168, 23.159], [4.127, 4.377, 17.692], [8.029, 9.924, 13.322], [1.02, 8.008, 21.143], [7.95, 8.287, 19.014], [2.726, 0.491, 16.966], [4.645, 2.871, 18.957], [6.276, 5.167, 23.153], [1.021, 2.759, 21.148], [7.874, 9.682, 17.556], [6.208, 0.266, 17.494], [6.274, 1.351, 21.629], [9.774, 2.723, 23.101], [2.77, 7.975, 23.098], [6.273, -0.085, 23.156], [2.774, -0.083, 23.157], [4.522, 0.236, 21.337], [8.022, 2.759, 21.145], [8.306, 7.009, 17.507], [9.916, 5.674, 17.744], [7.977, 2.718, 19.099], [0.85, 2.789, 18.999], [4.432, 8.316, 19.047], [9.927, 9.246, 18.944], [9.393, 8.624, 15.352], [1.023, 9.264, 22.728], [8.024, 9.263, 22.726], [9.774, -0.086, 23.157], [6.072, 9.42, 19.12], [1.387, 9.809, 16.061], [8.335, 4.924, 16.359], [7.977, 3.05, 15.619], [2.776, 2.056, 19.431], [8.024, 0.234, 21.339], [2.758, 5.852, 17.412], [4.744, 8.07, 15.627], [9.772, 7.972, 23.095], [1.073, 8.206, 19.106], [4.574, 7.009, 17.558], [8.025, 4.017, 22.726], [4.553, 1.686, 17.311], [9.772, 5.166, 23.155], [2.751, 1.547, 15.244], [1.024, 4.016, 22.732], [1.276, 4.623, 18.236], [6.272, 2.726, 23.097], [6.224, 1.487, 19.424], [1.024, 0.232, 21.338], [1.025, 5.481, 21.339], [2.772, 2.726, 23.102], [9.775, 6.6, 21.626], [4.514, 8.011, 21.143], [9.722, 1.582, 19.527], [4.522, 5.485, 21.338], [1.7, 6.764, 13.022], [9.875, 6.716, 19.518], [1.05, 8.122, 11.357], [7.753, 1.889, 17.252], [8.326, 6.781, 15.281], [0.619, 1.493, 14.233], [6.504, 0.022, 15.46], [6.113, 3.8, 15.83], [6.342, 6.908, 19.487], [3.815, 0.878, 10.29], [1.966, 5.065, 12.24], [6.345, 6.954, 15.501], [8.662, 7.3, 13.392], [9.839, 10.413, 17.033], [4.074, 3.307, 15.223], [1.169, 7.836, 14.924], [6.308, 5.551, 17.454], [1.054, 3.94, 13.576], [1.024, 1.466, 17.514], [3.076, 6.972, 15.655], [6.429, 3.99, 19.004], [2.649, 9.455, 18.798]]}, "notes_on_the_results": {"known_limit": "Where our DFT code holds a lanthanide's 4f shell in the core, it uses pslibrary's PAW files with an added f projector. That projector was set by agreement with VASP, so a repeat in VASP isn't wholly independent. "}, "run_times": ["melt and quench of 2 cells with the learned potential PET-MAD, 64 runs (164 atoms): 1,965 to 4,419 s each on 4 vCPUs (AMD EPYC, Intel Xeon).", "r²SCAN relaxation in our DFT code, 128 runs (164 atoms): 109 to 863 s each on 16 vCPUs (AMD EPYC, Intel Xeon).", "HSE06 single point in our DFT code, 4 runs (164 atoms): 542 to 845 s each on 16 vCPUs (AMD EPYC, Intel Xeon)."]}